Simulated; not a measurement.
{"formula": "Sr2MgS3", "space_group": "Pnma", "property": "relaxed structure and formation energy", "method": {"name": "r²SCAN", "program": "dft", "known_error": "On compounds other than oxides and halides in our tests, it missed measured formation enthalpies by 0.06 eV per atom and volumes by 1.6% on average. Its competing phases and elements may have used any of our builds. Put on one zero, their energies agreed within 0.13 meV per atom in nine of ten, but about one magnetic run in fifty ended in another state."}, "notes": ["A learned potential took the relaxation's first steps, and DFT finished it. No distortion of lower symmetry was looked for, except any that an order of spins or orbitals brings, so the crystal may be unstable against one.", "The hull is built from a list of measured and predicted phases of these elements, in the same method. Most of those were relaxed by a learned potential and then loosely by DFT, which in a few left the potential's cell as it was.", "A label such as Sr1 counts that element's sites, in the structure's order.", "Our list of phases has no other structure of this formula, so none was compared.", "The gap in r²SCAN is typically 20 to 30% too narrow, by our tests."], "structure": {"cell": {"a": 8.663, "b": 4.122, "c": 16.564}, "sites": [["Sr", "4c", 0.0934, 0.25, 0.2178], ["Sr", "4c", 0.2161, 0.25, 0.9516], ["Mg", "4c", 0.1081, 0.25, 0.6247], ["S", "4c", 0.0357, 0.25, 0.4031], ["S", "4c", 0.1648, 0.25, 0.7695], ["S", "4c", 0.3679, 0.25, 0.5723]], "relaxed_in": "r²SCAN", "before_relaxation": {"source": "a calculated one from the Open Quantum Materials Database", "space_group": "Pnma", "cell": {"a": 8.653, "b": 4.132, "c": 16.557}, "sites": [["Sr", "4c", 0.0894, 0.25, 0.2173], ["Sr", "4c", 0.2193, 0.25, 0.9536], ["Mg", "4c", 0.1105, 0.25, 0.626], ["S", "4c", 0.0321, 0.25, 0.4036], ["S", "4c", 0.1694, 0.25, 0.7708], ["S", "4c", 0.3704, 0.25, 0.5724]]}}, "values": {"formation_energy_eV_per_atom": -2.144, "energy_above_hull_meV_per_atom": 58, "cohesive_energy_eV_per_atom": 4.5, "band_gap_eV": 3.0, "gap_is_direct": true, "least_direct_gap_eV": 3.0, "density_g_per_cm3": 3.32, "volume_Å3_per_atom": 24.65, "magnetic_order": "none", "dimensions_of_bonding": 3, "is_polar": false, "nearest_neighbours_Å": {"Mg–S": 2.41, "Sr–S": 2.96}, "neighbours": {"Sr1": "7 S at 3.05 to 3.19 Å", "Sr2": "7 S (6 at 2.96 to 3.08 and 1 at 3.67 Å) and 1 Mg at 3.62 Å", "Mg": "4 S (1 at 2.41 and 3 at 2.45 Å) [MgS₄ tetrahedron, angles 100 to 114°]", "S1": "2 Mg at 2.45 Å (114° apart) and 4 Sr (2 at 3.08, 1 at 3.11 and 1 at 3.67 Å)", "S2": "1 Mg at 2.45 Å and 5 Sr (3 at 3.05 and 2 at 3.06 Å)", "S3": "1 Mg at 2.41 Å and 5 Sr (2 at 2.96, 1 at 3.04 and 2 at 3.19 Å)"}, "lowest_mixture_of_other_formulas": [{"formula": "SrS", "space_group": "Fm-3m", "share_of_atoms": 0.667, "formation_energy_eV_per_atom": -2.464, "structure_is_from": "the Materials Project"}, {"formula": "MgS", "space_group": "Fm-3m", "share_of_atoms": 0.333, "formation_energy_eV_per_atom": -1.677, "structure_is_from": "the Materials Project"}], "energy_above_that_mixture_meV_per_atom": 58}, "notes_on_the_results": {"notes": ["Through its 7 S, Sr1 shares faces with 2 Sr, edges with 7 Sr and 4 Mg, and corners with 7 Sr. Through its 7 S, Sr2 shares edges with 11 Sr and 3 Mg, and corners with 3 Sr and 4 Mg. Through its 4 S, Mg shares edges with 7 Sr, and corners with 4 Sr and 2 Mg (Mg–S–Mg 114°).", "The formation energy is relative to fcc Sr (ferromagnetic in r²SCAN, unlike the real metal; the moments lower that metal by about 8 meV per Sr atom), hcp Mg and orthorhombic S₈.", "No moments survive from a start with parallel spins.", "The band gap is direct, at Γ."]}, "run_times": {"relaxation_and_ground_state": ["The learned potential PET-MAD, first guess at the structure, which DFT may not use (24 atoms): 17 s on 4 vCPUs (Intel Xeon).", "r²SCAN single point (24 atoms, 16 k-points, spin-polarised): 25 s on 4 vCPUs (AMD EPYC).", "r²SCAN single point (24 atoms, 80 k-points): 10 s on 16 vCPUs (AMD EPYC).", "r²SCAN relaxation (24 atoms, 16 k-points, 5 steps): 9 s on 16 vCPUs (AMD EPYC).", "r²SCAN single point with band energies (24 atoms, 16 k-points, bands at 42 k-points): 15 s on 16 vCPUs (AMD EPYC).", "r²SCAN single point with band energies (24 atoms, 16 k-points, bands at 4 k-points): 17 s on 4 vCPUs (AMD EPYC).", "Together these used 13 vCPU-minutes."]}}